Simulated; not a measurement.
{"formula": "Ti8MnPd3", "space_group": "P4/mmm", "property": "orbital make-up of the electronic states", "method": {"name": "r²SCAN, with Löwdin's projections of the states", "program": "our DFT code", "known_error": "In our tests on 61 crystals, our DFT code and VASP agreed within 0.05 eV on a centre and 1 point on a share nine times in ten, but another choice of orbitals often changes a share by 10 to 60% of itself, and typically moves a centre by 0.1 eV, or by 0.3 for an early metal's d and 0.7 for a metal's p."}, "notes": ["Our DFT code projects the states on free atoms' orbitals, made orthogonal by Löwdin's method, and our own script averages over energy, so counts and shares are approximate.", "A shell's centre is the mean energy of the middle 80% of its filled states, over all its element's atoms, and its marks are the means around their 10% and 90% points. Its count includes its share of the bonds, so a formally empty shell has one too.", "Energies are from the Fermi level, and states are counted down to −12 eV, or −17 for Ti 3d. A shell may have gaps between its marks, so its centre is a mean and needn't be a level. Weight in a distant band can pull a mark far out, and the centre too.", "Densities of states are of both spins, and are converged to about 5%, except beside narrow peaks and in dips. Those at the Fermi level are averaged over about 0.1 eV, so beside a steep edge they take in its tail.", "The rest of the states lies in shells that aren't named, such as most elements' outer s, or in no orbital, as between the atoms. Most metals' empty p shells aren't projected on, so their neighbours' counts and shares take in part of that weight.", "The remaining notes are on the crystal's structure and ground state.", "r²SCAN can give a metal moments that are too large, or that the real one lacks, and can choose the wrong order."], "caution": "The crystal's structure or ground state is in some doubt; see the notes after the results.", "structure": {"cell": {"a": 3.112, "c": 19.569}, "sites": [["Ti", "2g", 0, 0, 0.1643], ["Ti", "2g", 0, 0, 0.3302], ["Ti", "2h", 0.5, 0.5, 0.0765], ["Ti", "2h", 0.5, 0.5, 0.417], ["Mn", "1a", 0, 0, 0], ["Pd", "1b", 0, 0, 0.5], ["Pd", "2h", 0.5, 0.5, 0.2476]], "relaxed_in": "r²SCAN", "starting_structure": "a calculated one, made by putting other elements into a structure from the Materials Project or the Crystallography Open Database and relaxing it with the learned potential PET-OMat"}, "values": {"filled_shells": {"Ti 3d": {"electrons_per_atom": 2.9, "centre_eV": -1.43, "lower_mark_eV": -4.0, "upper_mark_eV": -0.3}, "Mn 3d": {"electrons_per_atom": 5.8, "centre_eV": -2.19, "lower_mark_eV": -3.2, "upper_mark_eV": -0.4}, "Pd 4d": {"electrons_per_atom": 9.2, "centre_eV": -4.08, "lower_mark_eV": -5.0, "upper_mark_eV": -2.6}}, "states_at_the_fermi_level_per_eV_per_atom": 0.81, "mean_states_per_eV_per_atom_in_ranges_from_the_fermi_level": {"−1.5 to 0 eV": 1.14, "−0.3 to 0 eV": 0.92, "0 to 0.3 eV": 0.78, "0 to 1.5 eV": 1.27}, "shares_at_the_fermi_level_percent": {"Ti 3d": 66, "Mn 3d": 13, "Pd 4d": 6, "the rest": 15}, "states_at_the_fermi_level_per_eV_per_atom_of_its_element": {"Ti 3d": 0.8, "Mn 3d": 1.28, "Pd 4d": 0.2}}, "ground_state": {"method": "r²SCAN", "program": "our DFT code", "energy_above_hull_meV_per_atom": 23, "magnetic_order": "antiferromagnetic", "kind_of_order_is_decided_in_this_method": false}, "notes_on_the_results": {"notes": ["Within 1.5 eV of the Fermi level the density of states, per eV and atom and averaged over about 0.1 eV, is highest (1.85) at +0.80 eV. Within 1.5 eV of the Fermi level it is lowest (0.70) at the lower end of that range.", "The remaining notes are on the crystal's structure and ground state.", "The magnetic order is undecided, since the lowest states are too close to rank with confidence."]}, "run_times": {"this_property": ["Our DFT code, r²SCAN single point with density of states (24 atoms, 363 k-points, 1,323-point k-mesh for the density of states, spin-polarised): 2.1 min on 16 vCPUs (AMD EPYC)."]}}